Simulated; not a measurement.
{"formula": "Na7O2BrCl2", "space_group": "I4/mmm", "property": "relaxed structure and formation energy", "method": {"name": "r²SCAN", "program": "dft", "known_error": "On oxides and halides in our tests, it missed measured formation enthalpies by 0.07 eV per atom and volumes by 1% on average. Its competing phases and elements may have used any of our builds. Put on one zero, their energies agreed within 0.13 meV per atom in nine of ten, but about one magnetic run in fifty ended in another state."}, "notes": ["A learned potential took the relaxation's first steps, and DFT finished it. No distortion of lower symmetry was looked for, except any that an order of spins or orbitals brings, so the crystal may be unstable against one.", "The hull is built from a list of measured and predicted phases of these elements, in the same method. Most of those were relaxed by a learned potential and then loosely by DFT, which in a few left the potential's cell as it was.", "A label such as Na1 counts that element's sites, in the structure's order.", "The formation energy is relative to bcc Na, O₂ molecules, solid Br₂ and Cl₂ molecules.", "Our list of phases has no other structure of this formula, so none was compared.", "The gap in r²SCAN is typically 20 to 30% too narrow, by our tests."], "structure": {"cell": {"a": 4.469, "c": 23.198}, "sites": [["Na", "2a", 0, 0, 0], ["Na", "4e", 0, 0, 0.1947], ["Na", "8g", 0, 0.5, 0.0986], ["O", "4e", 0, 0, 0.0984], ["Br", "2b", 0, 0, 0.5], ["Cl", "4e", 0, 0, 0.3118]], "relaxed_in": "r²SCAN", "before_relaxation": {"source": "a calculated one, made by putting other elements into a structure from the Materials Project or the Crystallography Open Database and relaxing it with the learned potential PET-OMat", "space_group": "I4/mmm", "cell": {"a": 4.549, "c": 23.503}, "sites": [["Na", "2a", 0, 0, 0], ["Na", "4e", 0, 0, 0.195], ["Na", "8g", 0, 0.5, 0.0989], ["O", "4e", 0, 0, 0.0987], ["Br", "2b", 0, 0, 0.5], ["Cl", "4e", 0, 0, 0.3114]]}}, "values": {"formation_energy_eV_per_atom": -1.676, "energy_above_hull_meV_per_atom": 11, "cohesive_energy_eV_per_atom": 3.1, "band_gap_eV": 2.64, "gap_is_direct": true, "least_direct_gap_eV": 2.64, "density_g_per_cm3": 2.46, "volume_Å3_per_atom": 19.3, "magnetic_order": "none", "dimensions_of_bonding": 3, "is_polar": false, "nearest_neighbours_Å": {"Na–O": 2.23, "Na–Cl": 2.72, "Na–Br": 3.16}, "neighbours": {"Na1": "2 O at 2.28 Å (180° apart) and 4 Br at 3.16 Å [NaO₂Br₄ octahedron]", "Na2": "1 O at 2.23 Å, 5 Cl (1 at 2.72 and 4 at 3.16 Å) and 4 Na at 3.16 Å [NaOCl₅ octahedron, uneven bonds]", "Na3": "2 O at 2.23 Å (180° apart), 2 Cl at 3.05 Å, 8 Na (6 at 3.16 and 2 at 3.20 Å) and 2 Br at 3.20 Å [NaO₂Cl₂Br₂ octahedron, uneven bonds]", "O": "6 Na (5 at 2.23 and 1 at 2.28 Å)", "Br": "12 Na (4 at 3.16 and 8 at 3.20 Å)", "Cl": "9 Na (1 at 2.72, 4 at 3.05 and 4 at 3.16 Å)"}, "lowest_mixture_of_other_formulas": [{"formula": "Na3OBr", "space_group": "Pm-3m", "share_of_atoms": 0.417, "formation_energy_eV_per_atom": -1.559, "structure_is_from": "the Materials Project"}, {"formula": "NaCl", "space_group": "Fm-3m", "share_of_atoms": 0.333, "formation_energy_eV_per_atom": -2.098, "structure_is_from": "the Materials Project"}, {"formula": "Na2O", "space_group": "Fm-3m", "share_of_atoms": 0.25, "formation_energy_eV_per_atom": -1.356, "structure_is_from": "the Materials Project"}], "energy_above_that_mixture_meV_per_atom": 11}, "notes_on_the_results": {"notes": ["Through its 2 O and 4 Br, Na1 shares faces with 8 Na, edges with 4 Na, and corners with 22 Na (Na–O/Br–Na 120 to 180°). Through its 1 O and 5 Cl, Na2 shares faces with 4 Na, edges with 8 Na, and corners with 17 Na (Na–O/Cl–Na 123 to 180°). Through its 2 O, 2 Br and 2 Cl, Na3 shares faces with 8 Na, edges with 3 Na, and corners with 18 Na (Na–O/Cl/Br–Na 120 to 180°).", "No moments survive from a start with parallel spins.", "The band gap is direct, at Γ."]}, "run_times": {"relaxation_and_ground_state": ["The learned potential PET-MAD, first guess at the structure, which DFT may not use (12 atoms): 21 s on 4 vCPUs (Intel Xeon).", "r²SCAN single point, 2 runs (12 atoms): 12 s (49 k-points, spin-polarised) and 12 s (243 k-points) on 4 vCPUs (Intel Xeon).", "r²SCAN relaxation (12 atoms, 49 k-points, 4 steps): 7 s on 4 vCPUs (AMD EPYC).", "r²SCAN single point with band energies, 2 runs (12 atoms, 49 k-points): 5 s (bands at 4 k-points) and 8 s (bands at 49 k-points) on 4 vCPUs (AMD EPYC).", "Together these used 4.3 vCPU-minutes."]}}